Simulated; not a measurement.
{"formula": "Nd10OSe14", "space_group": "I4_1/acd", "property": "cell", "units": {"volume": "Å³ per atom", "a": "Å", "c": "Å"}, "notes": ["A calculated cell leaves out zero-point and thermal expansion, unless its method names them.", "The starting structure is a measured one from the Crystallography Open Database, with 100 atoms in the primitive cell.", "Our PAW files hold the 4f electrons of Nd in the core, as those of a trivalent ion, so its 4f moments and levels are left out unless a method treats that shell by name.", "A method without structure_from relaxed the crystal itself. Its time sums all of its runs on this crystal, with any search of magnetic orders. A method with structure_from starts from that ground state, whose runs its time leaves out, and so does one with relaxed_again_from, which then relaxes the crystal by its own method. Runs on elements and free atoms, which many crystals share, are mostly left out too. Machines differ, so like runs' times can differ severalfold. K-points are counted before symmetry."], "calculated": {"the local density approximation": [{"method": "LDA", "program": "our DFT code", "values": {"volume": 24.02, "a": 15.377, "c": 20.314}, "vCPU_hours": 7.0, "longest_run": "Our DFT code, LDA single point with band energies (100 atoms, 2×2×2 k-mesh, bands at 25 k-points): 8.3 min on 16 vCPUs (AMD EPYC)"}], "GGAs": [{"method": "AM05", "program": "VASP 6.6.1", "values": {"volume": 24.77, "a": 15.536, "c": 20.525}}, {"method": "BLYP", "program": "our DFT code", "values": {"volume": 27.54, "a": 16.083, "c": 21.292}, "vCPU_hours": 6.4, "longest_run": "Our DFT code, BLYP relaxation (100 atoms, 4 k-points, 8 steps): 7.9 min on 16 vCPUs (AMD EPYC)"}, {"method": "PBE", "program": "VASP 6.6.1", "values": {"volume": 25.87, "a": 15.757, "c": 20.839}}, {"method": "PBE", "program": "our DFT code", "values": {"volume": 25.88, "a": 15.757, "c": 20.849}, "vCPU_hours": 5.9, "longest_run": "Our DFT code, PBE relaxation (100 atoms, 4 k-points, 5 steps): 8.4 min on 16 vCPUs (Intel Xeon)"}, {"method": "PBEsol", "program": "our DFT code", "values": {"volume": 24.66, "a": 15.512, "c": 20.495}, "vCPU_hours": 10, "longest_run": "Our DFT code, PBEsol single point with band energies (100 atoms, 2×2×2 k-mesh, bands at 25 k-points): 19 min on 16 vCPUs (Intel Xeon)"}, {"method": "PBEsol", "program": "VASP 6.6.1", "values": {"volume": 24.66, "a": 15.512, "c": 20.499}}, {"method": "revPBE", "program": "our DFT code", "values": {"volume": 26.46, "a": 15.873, "c": 21.004}, "vCPU_hours": 6.3, "longest_run": "Our DFT code, revPBE single point with band energies (100 atoms, 4 k-points, bands at 25 k-points): 7.7 min on 16 vCPUs (AMD EPYC)"}, {"method": "RPBE", "program": "our DFT code", "values": {"volume": 26.72, "a": 15.932, "c": 21.056}, "vCPU_hours": 11, "longest_run": "Our DFT code, RPBE single point with band energies (100 atoms, 4 k-points, bands at 25 k-points): 18 min on 16 vCPUs (Intel Xeon)"}], "GGAs with dispersion forces": [{"method": "BEEF-vdW", "program": "VASP 6.6.1", "values": {"volume": 26.27, "a": 15.838, "c": 20.946}}, {"method": "optB86b-vdW", "program": "VASP 6.6.1", "values": {"volume": 25.27, "a": 15.638, "c": 20.668}}, {"method": "optB88-vdW", "program": "VASP 6.6.1", "values": {"volume": 25.75, "a": 15.732, "c": 20.81}}, {"method": "PBE+D3", "program": "our DFT code", "values": {"volume": 24.94, "a": 15.565, "c": 20.586}, "vCPU_hours": 7.6, "longest_run": "Our DFT code, PBE+D3 relaxation (100 atoms, 4 k-points, 6 steps): 12 min on 16 vCPUs (Intel Xeon)"}, {"method": "rev-vdW-DF2", "program": "VASP 6.6.1", "values": {"volume": 25.31, "a": 15.644, "c": 20.681}}, {"method": "revPBE+D3", "program": "our DFT code", "values": {"volume": 24.67, "a": 15.509, "c": 20.517}, "vCPU_hours": 6.4, "longest_run": "Our DFT code, revPBE+D3 single point with band energies (100 atoms, 2×2×2 k-mesh, bands at 25 k-points): 8.7 min on 16 vCPUs (AMD EPYC)"}, {"method": "rVV10", "program": "VASP 6.6.1", "values": {"volume": 26.48, "a": 15.868, "c": 21.034}}, {"method": "vdW-DF-cx", "program": "VASP 6.6.1", "values": {"volume": 24.9, "a": 15.568, "c": 20.549}}, {"method": "vdW-DF2", "program": "VASP 6.6.1", "values": {"volume": 28.1, "a": 16.182, "c": 21.465}}, {"method": "vdW-DF3-opt2", "program": "VASP 6.6.1", "values": {"volume": 25.16, "a": 15.616, "c": 20.638}}], "meta-GGAs": [{"method": "LAK", "program": "VASP 6.6.1", "values": {"volume": 26.86, "a": 15.942, "c": 21.134}}, {"method": "MS2", "program": "VASP 6.6.1", "values": {"volume": 25.09, "a": 15.599, "c": 20.622}}, {"method": "revTPSS", "program": "VASP 6.6.1", "values": {"volume": 25.3, "a": 15.656, "c": 20.642}}, {"method": "r²SCAN", "program": "our DFT code", "values": {"volume": 25.72, "a": 15.727, "c": 20.797}, "vCPU_hours": 1.8, "longest_run": "Our DFT code, r²SCAN single point with band energies (100 atoms, 4 k-points, bands at 25 k-points): 1.9 min on 16 vCPUs (AMD EPYC)"}, {"method": "r²SCAN", "program": "VASP 6.6.1", "values": {"volume": 25.73, "a": 15.728, "c": 20.807}}, {"method": "r²SCAN+D3", "program": "our DFT code", "values": {"volume": 25.29, "a": 15.64, "c": 20.681}, "vCPU_hours": 2.0, "longest_run": "Our DFT code, r²SCAN+D3 single point with band energies (100 atoms, 4 k-points, bands at 25 k-points): 3.1 min on 16 vCPUs (AMD EPYC)"}, {"method": "r²SCAN+D4", "program": "our DFT code", "values": {"volume": 25.46, "a": 15.674, "c": 20.727}, "vCPU_hours": 2.3, "longest_run": "Our DFT code, r²SCAN+D4 single point (100 atoms, 4 k-points, spin-polarised): 3.5 min on 16 vCPUs (Intel Xeon)"}, {"method": "r²SCAN+rVV10", "program": "our DFT code", "values": {"volume": 25.34, "a": 15.652, "c": 20.69}, "vCPU_hours": 2.0, "longest_run": "Our DFT code, r²SCAN+rVV10 single point with band energies (100 atoms, 4 k-points, bands at 25 k-points): 3.1 min on 16 vCPUs (AMD EPYC)"}, {"method": "SCAN", "program": "VASP 6.6.1", "values": {"volume": 25.57, "a": 15.69, "c": 20.771}}], "hybrid functionals": [{"method": "B3LYP", "program": "our DFT code", "values": {"volume": 26.91, "a": 15.961, "c": 21.124}, "vCPU_hours": 40, "longest_run": "Our DFT code, B3LYP relaxation (100 atoms, 1 k-point, 8 steps): 69 min on 32 vCPUs (Intel Xeon)"}, {"method": "HSE06", "program": "our DFT code", "values": {"volume": 25.51, "a": 15.683, "c": 20.745}, "vCPU_hours": 46, "longest_run": "Our DFT code, HSE06 relaxation (100 atoms, 1 k-point, 4 steps): 72 min on 32 vCPUs (Intel Xeon)"}, {"method": "HSE06+D3", "program": "our DFT code", "values": {"volume": 24.27, "a": 15.424, "c": 20.401}, "vCPU_hours": 34, "longest_run": "Our DFT code, HSE06+D3 relaxation (100 atoms, 1 k-point, 7 steps): 49 min on 32 vCPUs (AMD EPYC)"}, {"method": "HSEsol", "program": "our DFT code", "values": {"volume": 24.73, "a": 15.524, "c": 20.526}, "vCPU_hours": 44, "longest_run": "Our DFT code, HSEsol relaxation (100 atoms, 1 k-point, 7 steps): 69 min on 32 vCPUs (Intel Xeon)"}, {"method": "PBE0", "program": "our DFT code", "values": {"volume": 25.52, "a": 15.685, "c": 20.749}, "vCPU_hours": 34, "longest_run": "Our DFT code, PBE0 relaxation (100 atoms, 1 k-point, 4 steps): 33 min on 32 vCPUs (Intel Xeon)"}, {"method": "r²SCAN0", "program": "our DFT code", "values": {"volume": 25.55, "a": 15.689, "c": 20.759}, "vCPU_hours": 28, "longest_run": "Our DFT code, r²SCAN0 relaxation (100 atoms, 1 k-point, 4 steps): 33 min on 32 vCPUs (Intel Xeon)"}, {"method": "r²SCANh", "program": "our DFT code", "values": {"volume": 25.65, "a": 15.712, "c": 20.781}, "vCPU_hours": 31, "longest_run": "Our DFT code, r²SCANh relaxation (100 atoms, 1 k-point, 4 steps): 46 min on 32 vCPUs (Intel Xeon)"}]}, "without_a_value": [{"methods": ["HSE06 in VASP"], "why": "Our set-up doesn't run it."}, {"methods": ["r²SCAN in ABINIT"]}, {"methods": ["r²SCAN-L in VASP"], "why": "Our set-up doesn't run it."}, {"methods": ["OFR2 in VASP"], "why": "Our set-up doesn't run it."}]}